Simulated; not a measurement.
{"formula": "InBi", "space_group": "P6_3/m", "property": "electric field gradients and quadrupole couplings", "method": {"name": "r²SCAN+rVV10", "program": "dft", "known_error": "In our tests on 74 crystals, 83 quadrupole couplings of various elements lay typically 10% from the measured ones, and within 25% four times in five, though small ones can be far off."}, "notes": ["The gradients are for atoms at rest. Vzz is the tensor's principal value of largest size. A coupling is the size of eQVzz/h, for the isotope's tabulated quadrupole moment Q (Stone, IAEA, INDC(NDS)-0833, 2021, and for Bi arXiv:2503.19488). The gradients are calculated with harder PAW data than usual, which can change the gradients at elements other than Bi by about a tenth.", "Spin–orbit coupling is left out, which can move the gradients at and beside In and Bi. In our tests it moved some heavy elements' by next to nothing, and Bi's in Bi₂Se₃ by over half."], "caution": "Some of these results are doubtful; see the notes after them.", "structure": {"cell": {"a": 9.851, "c": 4.492}, "sites": [["In", "6h", 0.1291, 0.2476, 0.25], ["Bi", "6h", 0.4912, 0.3846, 0.25]], "relaxed_in": "r²SCAN+rVV10", "starting_structure": "a calculated one from the Alexandria database"}, "values": {"sites": {"In": {"Vzz_1e21_V_per_m2": 7.74, "asymmetry": 0.21, "isotope": "115In", "quadrupole_coupling_size_MHz": 145, "highest_NQR_line_MHz": 24.0}, "Bi": {"Vzz_1e21_V_per_m2": 6.62, "asymmetry": 0.79, "Vzz_axis": "at right angles to c", "isotope": "209Bi", "quadrupole_coupling_size_MHz": 67.6, "highest_NQR_line_MHz": 10.7}}}, "ground_state": {"method": "r²SCAN+rVV10", "program": "dft", "energy_above_hull_meV_per_atom": 133, "magnetic_order": "none"}, "notes_on_the_results": {"notes": ["At Bi, a coarser mesh of k-points changes the gradient by 15%.", "By Löwdin's projections, Bi's p orbital along the axis of Vzz holds 1.00 electrons, and the two across it 1.03 each on average. These counts move charge from anions to cations, so they compare only between sites with like neighbours, and to about 0.03 electron. In our tests an imbalance of under 0.2 electron followed the gradient poorly.", "At In, a coarser mesh of k-points may change the gradient by up to a quarter, or by 0.04 × 10²¹ V/m² where it is small.", "The remaining notes are on the crystal's structure and ground state.", "The crystal lies 133 meV per atom above another structure of this formula, one from the Materials Project in space group F-43m.", "Another structure of this formula, a measured one (COD 9008957) in space group P4/nmm, lies 120 meV per atom below the crystal."]}, "run_times": {"this_property": ["r²SCAN+rVV10 single point with electric field gradients, 2 runs (12 atoms, 800 eV cutoff): 15 s (275 k-points) and 25 s (686 k-points) on 16 vCPUs (AMD EPYC).", "r²SCAN+rVV10 single point (12 atoms, 275 k-points): 8 s on 16 vCPUs (AMD EPYC).", "Together these used 13 vCPU-minutes."]}}